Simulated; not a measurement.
{"formula": "YWN3", "space_group": "C2/c", "property": "point defect", "of": {"defect": "C on N's site", "site": ["N", "8f", 0.143, 0.5011, 0.4436]}, "method": {"name": "r²SCAN supercell at one k-point, searched from several starting structures in PBEsol, relaxed in VASP, given its energies by single points in our DFT code, corrected for its size, and set against HSE06's band edges", "program": "VASP 6.6.1 for the supercells' structures, with our DFT code for their energies, our DFT code for the band edges and the permittivity, and pydefect 0.10.1 for the correction", "known_error": "Twenty-four acceptors' levels were 0.26 eV from measured ones on average, and mostly too deep; formation energies were 0.5 eV off for Schottky and Frenkel pairs, nearly all in halides, and a like calculation of neutral oxygen vacancies was 0.8 eV off. All those tests but the oxygen vacancies' had VASP's energies for the supercells, and not our DFT code's. The cells weren't relaxed again in our DFT code, which would usually change the energies only slightly. A capture's relaxation and emission peak are more sensitive to that."}, "notes": ["No charge more positive than +3 was calculated, though it may reach one, so a level may be missing, and the formation energy too high. Only the nearest neighbours are listed, so longer bonds may be left out. HSE06 often makes so wide a gap too narrow, by a few tenths of an eV or, in the widest, by over 2 eV, so levels may lie further from one edge or both than is given, and one just inside the true gap may be missed. The edges' error also passes into the formation energies of charged states, and of those with a shallow or localised carrier.", "The remaining notes are on the crystal's structure and ground state.", "The gap in r²SCAN is typically 20 to 30% too narrow, by our tests."], "caution": "The crystal's structure or ground state is in some doubt; see the notes after the results.", "values": {"host_band_gap_eV": 3.38, "stable_charges": [3, -1], "further_charges_may_be_stable": true, "transition_levels": [{"charges": "+3/-1", "above_valence_band_eV": 1.34, "below_conduction_band_eV": 2.03}], "formation_energy_with_fermi_level_at_valence_band_top_eV": {"+3": null, "+2": 0.28, "0": 2.89, "-1": 3.95}, "formation_energy_with_fermi_level_in_mid_gap_eV": 2.26, "growth_for_these_energies": {"favours_the_defect": "most", "chemical_potentials_from_elements_at_0_K_eV": {"C": -0.29, "N": -1.03}, "in_equilibrium_with": ["N₂ gas at 1000 K and 1 bar", "solid YN from the Materials Project", "solid WC from the Materials Project"]}, "capture_of_a_carrier": {"charge_before": 0, "captures": "electron", "zero_phonon_line_eV": 2.32, "relaxation_energy_eV": 0.37, "mean_phonon_energy_meV": 66, "huang_rhys_factor": null, "classical_barrier_to_nonradiative_capture_eV": null, "emission_peak_if_radiative_eV": 1.95, "emission_width_at_300_K_eV": 0.4}}, "structure": {"cell": {"a": 10.997, "b": 9.484, "c": 6.237, "beta": 111.24}, "sites": [["Y", "4e", 0, 0.0893, 0.25], ["Y", "4e", 0, 0.7059, 0.25], ["W", "8f", 0.2091, 0.4093, 0.2321], ["N", "8f", 0.1112, 0.1097, 0.6535], ["N", "8f", 0.133, 0.2417, 0.154], ["N", "8f", 0.143, 0.5011, 0.4436]], "relaxed_in": "r²SCAN", "starting_structure": "a calculated one from the Materials Project"}, "ground_state": {"method": "r²SCAN", "program": "our DFT code", "energy_above_hull_meV_per_atom": 14, "magnetic_order": "none"}, "notes_on_the_results": {"notes": ["Charges from +3 to −1 were calculated, in a supercell of 60 atoms whose images lie 9.5 Å apart. There, at one mean-value k-point, away from Γ, VASP relaxed 20 defect structures with PBEsol, and then, with r²SCAN, the best at each charge that the defect held. A relaxation stops, often at its first step in the second functional, once it is predicted to gain under 4 meV more in the first or 8 meV in the second, and that gain is counted. One that runs out of steps may have up to 50 meV left. The size correction (after Kumagai and Oba) uses a static permittivity of 13.3 to 17.0 by axis. Of three sites it is on the one that is lowest at a charge of −1, by 0.64 and 0.78 eV in PBEsol. Its other charges were started only there, and on another site its levels may differ.", "Aligned by the mean electrostatic potential, HSE06's valence-band top lies 0.44 eV below r²SCAN's, and its conduction-band bottom 0.25 eV above r²SCAN's, whose gap is 2.69 eV with the supercell's settings. These values leave out spin–orbit coupling, which narrows the ground state's gap by 0.02 eV. Unless it is said below, a deep level stays put while those edges move, so its depth changes by that edge's shift.", "The formation energies and levels are from single points in our DFT code with r²SCAN, at the same k-point, on the structures that VASP relaxed: the perfect cell's and the defect's at charges of +3, +2, +1, 0 and −1, and also as the trapped hole distorts it. The elements' energies are our DFT code's too, as the chemical potentials are. The structures, the spins, the orbitals that decide which states count and the relaxation that follows a capture are VASP's. So are r²SCAN's own gap and band edges above.", "The level (+3/−1) takes more than one electron at once (negative U), and there the charge +2 lies 0.36 eV higher, +1 lies 1.16 eV higher and 0 lies 0.29 eV higher.", "At a charge of −1, it has 2 W at 1.91 to 1.97 Å and 1 Y at 2.59 Å, where N had 2 W at 1.88 to 1.93 Å and 1 Y at 2.52 Å. At a charge of +3, it has 1 N at 1.27 Å, 2 W at 2.05 to 2.08 Å and 1 Y at 2.71 Å, where N had 2 W at 1.88 to 1.93 Å and 1 Y at 2.52 Å, and lies 0.3 Å off the site, and one N atom has moved 1.5 Å towards the defect's site.", "At a charge of 0 the defect can capture an electron from the conduction-band bottom, which frees 2.32 eV. The atoms then move, by 1.8 amu^½ Å in mass-weighted distance, and give 0.37 eV to phonons, so the emission peaks at 1.95 eV. Of that relaxation, 0.16 eV is the correction for the cell's size, mostly for the ions' polarisation beyond it. The motion and its forces are only those within the cell. By the forces that set off that motion, the phonons' mean energy is 66 meV. That makes the band 0.37 eV wide at half its height in the cold, and 0.40 eV at 300 K. The classical barrier to capture and the Huang–Rhys factor are too sensitive to the small forces that were left on the initial structure to be given. Any error in HSE06's gap passes into these energies. This capture is at the level (0/−1), 1.06 eV above the valence-band top and 2.32 eV below the conduction-band bottom. That isn't among the levels above, since the state at a charge of 0 misses being stable by 0.29 eV where it comes nearest. In that state, with one unpaired electron and 52% of the atoms' spin on one C and one N, it has 2 W at 1.97 Å and 1 Y at 2.59 Å, where N had 2 W at 1.88 to 1.93 Å and 1 Y at 2.52 Å. Stiff modes rule the phonons' mean energy, so a Huang–Rhys factor made from it would be a lower bound. In our tests in GaN, this method's emission peaks were 0.15 to 0.9 eV too low.", "With the Fermi level at the valence-band top, the formation energy is 2.42 eV at a charge of +1. By these runs that charge is never stable.", "N₂ is taken as no richer than at 1000 K and 1 bar, and all else is at 0 K. With the Fermi level near enough to the valence-band top its energy is below zero, so it would form until it had pushed the Fermi level back.", "With two or more holes, this defect may have a lower structure than the search found, since the atoms around it can then bond or move in more ways than were tried. So the values that this is likeliest to change aren't given, and the others are for the structures that were found.", "The remaining notes are on the crystal's structure and ground state.", "The crystal lies 14 meV per atom above another structure of this formula, one from our own calculations in space group Pnma."]}, "run_times": {"this_property": ["Our DFT code, r²SCAN single point, 8 runs: from 11 s (20 atoms, 36 k-points) to 61 s (60 atoms, 1 k-point, spin-polarised) on 4 vCPUs (Intel Xeon), summing to 5.0 min.", "Our DFT code, HSE06 single point with band energies (20 atoms, 36 k-points, bands at 7 k-points): 3.3 min on 16 vCPUs (AMD EPYC).", "Our DFT code, r²SCAN single point with band energies, 2 runs (20 atoms, 75 k-points): 19 s (bands at 4 k-points) and 52 s (bands at 13 k-points) on 4 vCPUs (Intel Xeon).", "Our DFT code, r²SCAN DFPT Γ-point phonons, permittivity and Born charges with their ground state (20 atoms, 48 k-points, further k-points of its own for the field's response): 5 s on one H100 GPU.", "pydefect, finite-size charge corrections, 29 runs: 2 to 3 s each on 4 vCPUs, summing to 65 s.", "Its runs, timed or not, include those on the perfect crystal, and any on an element, but not those behind its hull of competing phases."]}}